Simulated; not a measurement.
{"formula": "Ba3MgSb2O9", "space_group": "P6_3/mmc", "property": "relaxed structure and ground state", "method": {"name": "revPBE", "program": "dft", "in_general": "The crystal is relaxed with density functional theory in a plane-wave PAW code, using revPBE, a GGA functional, with spin. DFT starts from a learned potential's guess (PET-MAD or PET-OMat) where that lies near the starting structure, and from the starting structure too where the guess goes far. A few collinear magnetic orders are tried wherever a moment survives, and the relaxation keeps the starting symmetry unless such an order lowers it. All this is at 0 K, for perfectly ordered crystals, without zero-point energy, spin–orbit coupling, a Hubbard U or long-range dispersion forces."}, "values": {"volume_Å3_per_atom": 15.17, "density_g_per_cm3": 6.01, "formation_energy_eV_per_atom": -2.099, "band_gap_eV": 2.66, "least_direct_gap_eV": 2.66, "magnetic_order": "none"}, "structure": {"cell": {"a": 5.966, "c": 14.766}, "sites": [["Ba", "2b", 0, 0, 0.25], ["Ba", "4f", "1/3", "2/3", 0.0873], ["Mg", "2a", 0, 0, 0], ["Sb", "4f", "1/3", "2/3", 0.6517], ["O", "6h", 0.5183, 0.0366, 0.25], ["O", "12k", 0.1697, 0.3394, 0.5839]], "relaxed_in": "revPBE", "starting_structure": "a measured one from the Crystallography Open Database", "before_relaxation": {"space_group": "P6_3/mmc", "cell": {"a": 5.844, "c": 14.409}, "sites": [["Ba", "2b", 0, 0, 0.25], ["Ba", "4f", "1/3", "2/3", 0.0911], ["Mg", "2a", 0, 0, 0], ["Sb", "4f", "1/3", "2/3", 0.6507], ["O", "6h", 0.5192, 0.0384, 0.25], ["O", "12k", 0.1695, 0.339, 0.5839]]}}, "measured": ["Measured at an unlisted temperature: a = 5.844 Å and c = 14.409 Å (Lufaso et al., Chemistry of Materials, 2005; COD 4000604). The relaxed volume is 6.8% larger. In the measured cell, the relaxed fractional coordinates put every atom within 0.06 Å of its measured place."], "notes_on_the_results": {"notes": ["Relaxed Ba₃MgSb₂O₉: space group P6_3/mmc, 30 atoms in the primitive cell, 15.17 Å³ per atom, 6.01 g/cm³", "Neighbours: Ba1 has 12 O (6 at 2.99 and 6 at 3.01 Å) [BaO₁₂ anticuboctahedron]. Ba2 has 12 O (6 at 2.98, 3 at 3.04 and 3 at 3.07 Å) [BaO₁₂ cuboctahedron]. Mg has 6 O at 2.15 Å [MgO₆ octahedron]. Sb has 6 O (3 at 1.97 and 3 at 2.11 Å) [SbO₆ octahedron, angles 78 to 96°]. O1 has 2 Sb at 2.11 Å (87° apart) and 4 Ba (2 at 2.99 and 2 at 3.07 Å). O2 has 1 Sb at 1.97 Å, 1 Mg at 2.15 Å and 4 Ba (2 at 2.98, 1 at 3.01 and 1 at 3.04 Å). The shortest Sb–Sb distance is 2.90 Å, Ba–Sb 3.53 Å and Ba–Mg 3.68 Å.", "Formation energy: −2.099 eV per atom, from bcc Ba (space group Im-3m), hcp Mg (space group P6_3/mmc), rhombohedral Sb (space group R-3m) and O₂ molecules.", "Magnetism: no moments survive from a start with parallel spins.", "Band gap (revPBE): 2.66 eV, direct, at Γ."]}, "run_times": {"this_calculation": ["revPBE single point, 2 runs (30 atoms): 28 s (32 k-points, spin-polarised) and 43 s (147 k-points) on 4 vCPUs (Intel Xeon).", "revPBE relaxation (30 atoms, 32 k-points, 8 steps): 30 s on 4 vCPUs (Intel Xeon).", "revPBE single point with band energies (30 atoms, 32 k-points, bands at 40 k-points): 34 s on 16 vCPUs (Intel Xeon).", "revPBE single point with band energies (30 atoms, 32 k-points, bands at 3 k-points): 15 s on 4 vCPUs (Intel Xeon).", "Together these used 17 vCPU-minutes."]}}